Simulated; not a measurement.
{"material": "Mn₃NiN on 4H-SiC(000-1)", "family": "contacts to silicon carbide", "design": {"semiconductor": "4H-SiC", "face": "(000-1)", "contact": "Mn3NiN"}, "method": "Our DFT code. The contact is strained by up to 7% to fit the semiconductor's face, in up to eight orientations. For each, the learned potential PET-MAD searches where the two crystals end and how their outer atoms lie. Cells are ranked by its interface energy plus its energy for straining 1 nm of the contact. The lowest four, of those within 0.4 J/m² of the lowest, are relaxed in r²SCAN with PAW at 480 eV. Each alternates semiconductor and contact, with no vacuum and two interfaces, which are searched separately. Unless the face is polar, its barrier is the mean of the two. The electrostatic potential in the semiconductor's middle places the bulk's HSE06 band edges against r²SCAN's Fermi level, and the result is the mean over the cells. A cell's k-mesh is shifted to leave out the zone's centre and its other high-symmetry points, so that r²SCAN's narrow gap holds the Fermi level back less. VASP supplied the edges' small steps from the k-mesh to the true extrema, and the valence edge's rise by spin–orbit coupling.", "check_against_measurements": {"summary": "This method failed its comparison with measurements on such contacts. Against 8 published barriers of cleanly laid or reacted contacts on bare 6H-SiC, it was 0.39 eV off (root mean square), and 0.18 eV too high on average. Seven more, on oxygen-covered 3C-SiC, were 0.71 eV too low. Over all 15, the difference between two contacts was 0.51 eV off, which is worse than the 0.41 eV of predicting none, and had the right sign in only 12 of 23 pairs that differ by 0.2 eV or more. Most compounds, and interface energies, are unchecked. The calculated gaps are 0.11 to 0.14 eV under the measured ones in Hara's thesis (Kyoto University). So these values are this method's, and aren't known to be a real contact's.", "properties": {}}, "no_result": "1 of its 1 cells gave no result, as their electrons didn't reach self-consistency, their distances or energies were impossible, or their runs were lost.", "run_times": ["structure search with the learned potential PET-MAD, 3 runs (83 to 251 atoms): 427 to 1,539 s each on 16 vCPUs (AMD EPYC)."]}